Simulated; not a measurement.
{"formula": "YNiAl4Ge2", "space_group": "R-3m", "property": "surface energy and work function", "of": {"face": "(0 0 0 1)", "terminations": ["Al, with Ni at 0.69 Å beneath it as cut", "Al, with Ge at 1.01 Å beneath it as cut"]}, "method": {"name": "r²SCAN on a slab", "program": "dft", "known_error": "In our r²SCAN tests, work functions were 0.2 eV too low on average and up to 0.7 (37 faces of 16 crystals), and five elements' mean surface energies within 21% of measurement; compounds' are untested."}, "notes": ["The slab has no spin, so any moment that Ni would take up at the face is left out.", "The surface stress is rough: in our test on one face of a metal, it went from 0.8 to 1.9 N/m with the mesh and the thickness.", "The cut breaks 20.9 Al–Al (2.89 Å), 7.0 Al–Ge (2.70 Å) and 7.0 Ni–Al (2.38 Å) bonds per nm², for the two new faces together.", "The slab's two sides differ, so its energy and stress are their means, and any pair of numbers is in the order of the terminations.", "The slab is bare and stoichiometric. A learned potential (PET-OMat) chose its cut and starting positions, from which r²SCAN relaxed it, with its middle held. A reconstruction may have been missed, and no other thickness was tried."], "structure": {"cell": {"a": 4.07, "c": 30.852}, "sites": [["Y", "3a", 0, 0, 0], ["Ni", "3b", 0, 0, 0.5], ["Al", "6c", 0, 0, 0.189], ["Al", "6c", 0, 0, 0.423], ["Ge", "6c", 0, 0, 0.2764]], "relaxed_in": "r²SCAN", "starting_structure": "a calculated one from the Open Quantum Materials Database", "slab": {"atoms": 16, "thickness_A": 20.6, "surface_cell": {"a": 4.07, "b": 4.07, "gamma": 120.0}}}, "values": {"mean_surface_energy_J_per_m2": 1.46, "work_function_eV": [4.66, 3.8], "mean_tensile_surface_stress_averaged_over_directions_N_per_m": -0.2, "outer_atoms_move_out_from_slab_middle_A": [{"Al": -0.06}, {"Al": -0.35}]}, "ground_state": {"method": "r²SCAN", "program": "dft", "energy_above_hull_meV_per_atom": 0, "magnetic_order": "none"}, "notes_on_the_results": {"notes": ["Another cut of this face gives 1.59 J/m²."]}, "run_times": {"this_property": ["The learned potential PET-OMat, first guess at the structure, which DFT may not use (8 atoms): 10 s on 4 vCPUs (AMD EPYC).", "The learned potential PET-OMat, screening and relaxations of candidate slabs, 3 runs (at most 112 atoms): from 18 s (1 face) to 3.7 min (13 faces) on 16 vCPUs, summing to 5.3 min.", "r²SCAN relaxation in a fixed cell, 5 runs (cell with vacuum): from 16 s (16 atoms, 81 k-points, 5 steps) to 66 s (24 atoms, 36 k-points, 6 steps) on 16 vCPUs (AMD EPYC), summing to 3.8 min.", "r²SCAN single point, 10 runs: from 12 s (16 atoms, 196 k-points, cell with vacuum) to 65 s (32 atoms, 112 k-points, cell with vacuum) on 16 vCPUs (AMD EPYC), summing to 6.7 min.", "Together these used 4.2 vCPU-hours.", "These runs were for 5 cuts of its faces together."]}}